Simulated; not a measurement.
{"material": "amorphous Ta₀.₈Ti₀.₂O₂.₄ on GaN", "family": "amorphous insulators on GaN and silicon carbide", "design": {"channel": "GaN", "host": "Ta", "guest": "Ti", "share": 0.2, "nitrogen": 0}, "what": "band alignment of amorphous Ta₀.₈Ti₀.₂O₂.₄ on GaN(0001)", "method": "The line-up is the mean of 10 stacks in r²SCAN, and the insulator's edges are the median of 6 vibrating cells in dielectric-dependent PBE0. All were quenched with the learned potential PET-MAD. The channel's edges are HSE06's, with spin–orbit coupling. The code is our DFT code, but for the channel's lattice and spin–orbit shift and the permittivity, which are VASP's. The interfaces are abrupt, with no interlayer. A stack has a gap if r²SCAN gives it over 0.3 eV at its one k-point. The others are averaged in, and the barriers are unsound if they are the majority. The optical permittivity is from r²SCAN in VASP.", "check_against_measurements": {"summary": "Barriers for holes were compared with 18 photoemission values from three groups, mostly of simple oxides on GaN. A change of insulator within one group's values was 0.63 eV off, against 1.03 eV for predicting no change, but among the metal oxides alone it was hardly better than predicting no change. Barriers for electrons failed the same check (1.6 eV off, no better than no change), and oxynitrides, the interface's own dipole and the other properties are unchecked.", "properties": {"barrier for holes": {"bar": "missed, with an error in a change of 0.63 eV, where 0.5 was allowed and predicting no change gives 1.03", "least_change_taken_as_resolved": "0.65 eV"}}, "failed": {"barrier for electrons": "an error in a change of 1.63 eV, against a bar of 0.50 and 1.60 for predicting no change"}}, "known_limit": "Against 12 measured cases on GaN and SiC, ten of this method's conduction edges were within about 0.8 eV, as often high as low. MgO's was about 3 eV too low, and that of an oxide of Al and Ti 1.5 eV too high. So a change in the barrier for electrons between insulators was no better than predicting none.", "caveats": ["By our own rule, a cell is partly crystallised if its cations' strongest Bragg peak is over half a perfect crystal's. Glassy ones have 0.15 to 0.4 of it, and some lie between.", "The hybrid's gaps of these glasses can miss those of real films by about 2 eV either way. Silica's is 9.9 eV against a measured 8.9 (Afanas'ev and Stesmans, 2000), and MgO's barriers on GaN are 2.3 eV for holes and 0.1 for electrons, against a measured 1.2 and 2.8 (Supardan and colleagues, 2019)."], "against_photoemission": "This very pair wasn't compared. In the check's Ta₂O₅ on GaN, the insulator's conduction edge over the channel's valence edge is 0.78 eV above one group's measured value, and the barrier for holes is 0.44 eV above one group's measured value. This design may miss by another amount.", "percent_of_stacks_with_a_gap": 100.0, "channel_gap_ev": 3.154, "values": {"electron_barrier_ev": 1.065, "hole_barrier_ev": 1.222, "insulator_gap_ev": 5.442, "density_g_cm3": 6.134, "optical_permittivity": 3.994}, "standard_errors_of_sampling": {"electron_barrier_ev": 0.098, "hole_barrier_ev": 0.098, "insulator_gap_ev": 0.085, "density_g_cm3": 0.039, "optical_permittivity": 0.03}, "partly_crystallised_but_counted_with_the_rest": {"stacks": "0 of 10", "cells_of_the_glass": "0 of 6"}, "definitions": "The barrier for holes is the channel's valence edge less the insulator's, and that for electrons is the insulator's conduction edge less the channel's. By our own rule, the glass's valence edge passes over one filled level for every 20 anions, which in oxides usually puts it 0.2 to 0.7 eV under the highest, and with nitrogen can put it further. Its conduction edge passes over up to as many empty levels that are spread over fewer than ten atoms.", "run_times": ["r²SCAN and HSE06 on the channel's crystal in our DFT code (4 atoms): 11 s on 16 vCPUs (Intel Xeon).", "melt, quench and vibrations of the glass with PET-MAD, 6 runs (102 atoms): 1,696 to 1,771 s each on 4 vCPUs (AMD EPYC).", "r²SCAN relaxation of the glass in our DFT code, 6 runs (102 atoms): 335 to 1,285 s each on 16 vCPUs (AMD EPYC, Intel Xeon).", "levels of the glass in our DFT code, once with HSE06 and twice with dielectric-dependent PBE0, 6 runs (102 atoms): 290 to 463 s each on 16 vCPUs (AMD EPYC, Intel Xeon).", "melt and quench of the insulator on the channel with PET-MAD, 10 runs (279 atoms): 1,245 to 2,553 s each on 16 vCPUs (AMD EPYC).", "r²SCAN relaxation of the stack in our DFT code, 10 runs (369 atoms): 307 to 922 s each on 16 vCPUs (AMD EPYC, Intel Xeon)."]}